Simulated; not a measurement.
{"formula": "Cs6H2ClF3", "space_group": "C2/m", "property": "orbital make-up of the electronic states", "method": {"name": "r²SCAN+rVV10, with Löwdin's projections of the states", "program": "our DFT code", "known_error": "In our tests on 61 crystals, our DFT code and VASP agreed within 0.05 eV on a centre and 1 point on a share nine times in ten, but another choice of orbitals often changes a share by 10 to 60% of itself, and typically moves a centre by 0.1 eV, or by 0.3 for an early metal's d and 0.7 for a metal's p."}, "notes": ["Our DFT code projects the states on free atoms' orbitals, made orthogonal by Löwdin's method, and our own script averages over energy, so counts and shares are approximate.", "A shell's centre is the mean energy of the middle 80% of its filled states, over all its element's atoms, and its marks are the means around their 10% and 90% points. Its count includes its share of the bonds, so a formally empty shell has one too.", "What a shell has below the lowest energy that is counted, as in the 2s bands of N, O and F, is left out, so its count can be short.", "Energies are from the valence-band top, and states are counted down to −12 eV, or −17 for Cs 5p. A shell may have gaps between its marks, so its centre is a mean and needn't be a level. Weight in a distant band can pull a mark far out, and the centre too.", "The shares of the highest filled and the lowest empty state are means over any states that are degenerate with them. Those within 0.3 eV can differ, since a flatter band nearby can outweigh that state.", "The empty d shell of Cs isn't projected on, so the other atoms' shares take in part of that weight.", "These states are calculated without spin–orbit coupling, which would split Cs 5p.", "The remaining notes are on the crystal's structure and ground state.", "The gap in r²SCAN+rVV10 is typically 20 to 30% too narrow, by our tests."], "caution": "Some of these results are doubtful; see the notes after them.", "structure": {"cell": {"a": 19.31, "b": 4.375, "c": 8.909, "beta": 104.35}, "sites": [["Cs", "4i", 0.1635, 0, 0.5909], ["Cs", "4i", 0.1772, 0, 0.0783], ["Cs", "4i", 0.4958, 0, 0.2785], ["H", "4i", 0.3317, 0, 0.6648], ["Cl", "2a", 0, 0, 0], ["F", "2c", 0, 0, 0.5], ["F", "4i", 0.3348, 0, 0.1711]], "relaxed_in": "r²SCAN+rVV10", "starting_structure": "a calculated one from the Alexandria database"}, "values": {"filled_shells": {"Cs 5p": {"electrons_per_atom": 5.9, "centre_eV": -7.97, "lower_mark_eV": -8.4, "upper_mark_eV": -7.6}, "H 1s": {"electrons_per_atom": 1.6, "centre_eV": -0.09, "lower_mark_eV": -0.4, "upper_mark_eV": 0.0}, "Cl 3p": {"electrons_per_atom": 5.8, "centre_eV": -2.49, "lower_mark_eV": -3.4, "upper_mark_eV": -2.4}, "F 2p": {"electrons_per_atom": 5.9, "centre_eV": -3.04, "lower_mark_eV": -3.5, "upper_mark_eV": -2.8}}, "shares_within_0.3_eV_of_the_valence_band_top_percent": {"H 1s": 79, "F 2p": 1, "the rest": 20}, "shares_within_0.3_eV_of_the_conduction_band_bottom_percent": {"the rest": 99}, "shares_of_the_highest_filled_state_percent": {"H 1s": 87, "F 2p": 1, "the rest": 11}, "shares_of_the_lowest_empty_state_percent": {"the rest": 100}}, "ground_state": {"method": "r²SCAN+rVV10", "program": "our DFT code", "energy_above_hull_meV_per_atom": 29, "magnetic_order": "none"}, "notes_on_the_results": {"notes": ["The highest energy at which Cs 5p holds most of the states is −7.49 eV, and the next band begins 4.10 eV above that.", "The rest of the states lies in shells that aren't named, such as most elements' outer s, or in no orbital, as between the atoms. At the conduction-band bottom it is so large that the named shells are a poor description. Most metals' empty p shells aren't projected on, so their neighbours' counts and shares take in part of that weight."]}, "run_times": {"this_property": ["Our DFT code, r²SCAN+rVV10 single point with density of states (12 atoms, 108 k-points, 1,183-point k-mesh for the density of states): 55 s on 16 vCPUs (Intel Xeon)."]}}